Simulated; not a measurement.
{"formula": "SiO2", "space_group": "Cc", "property": "point defect", "of": {"defect": "interstitial Si"}, "method": {"name": "r²SCAN supercell at one k-point, searched from several starting structures in PBEsol, corrected for its size, and set against HSE06's band edges", "program": "VASP 6.6.1, with our DFT code for the band edges and the permittivity, and pydefect 0.10.1 for the correction"}, "notes": ["Charges from +4 to 0 were calculated, in a supercell of 48 atoms whose images lie 9.6 Å apart. There, at one mean-value k-point, away from Γ, VASP relaxed 18 defect structures with PBEsol, and then, with r²SCAN, the best at each charge that the defect held. A relaxation stops, often at its first step in the second functional, once it is predicted to gain under 4 meV more in the first or 8 meV in the second, and that gain is counted. One that runs out of steps may have up to 50 meV left. The size correction (after Kumagai and Oba) uses a static permittivity of 3.7 to 3.9 by axis.", "Only its likeliest places were calculated, so a lower one may have been missed.", "The remaining notes are on the crystal's structure and ground state.", "The gap in r²SCAN is typically 20 to 30% too narrow, by our tests."], "caution": "Some of these results are doubtful; see the notes after them.", "structure": {"cell": {"a": 5.053, "b": 8.613, "c": 8.282, "beta": 91.94}, "sites": [["Si", "4a", 0, 0.1262, 0], ["Si", "4a", 0.0026, 0.2096, 0.6257], ["O", "4a", 0.2995, 0.1562, 0.0661], ["O", "4a", 0.301, 0.2705, 0.6041], ["O", "4a", 0.4402, 0.4433, 0.0183], ["O", "4a", 0.4624, 0.328, 0.313]], "relaxed_in": "r²SCAN", "starting_structure": "a calculated one from the Materials Project"}, "values": {"stable_charges": null, "transition_levels": null, "formation_energy_with_fermi_level_at_valence_band_top_eV": null, "formation_energy_with_fermi_level_in_mid_gap_eV": null}, "ground_state": {"method": "r²SCAN", "program": "our DFT code", "energy_above_hull_meV_per_atom": 8, "magnetic_order": "none"}, "notes_on_the_results": {"notes": ["The band edges are HSE06's, by our DFT code, 7.5 eV apart. Aligned by the mean electrostatic potential, HSE06's valence-band top lies 0.88 eV below r²SCAN's, and its conduction-band bottom 0.27 eV above r²SCAN's, whose gap is 6.35 eV with the supercell's settings. Unless it is said below, a deep level stays put while those edges move, so its depth changes by that edge's shift.", "The defect's levels aren't settled, since at a charge of +4, +2 and 0 the whole cell rearranged. Started from the same rearrangement, the perfect supercell gains nothing that matters in PBEsol, so the rearrangement is the defect's own, and reaches too far for this cell.", "These further numbers aren't settled. States at a charge of +4, +2 and 0 aren't counted, since the whole cell rearranged. If they are counted, then by r²SCAN's own states, at +4, +2 and 0, (+2/0) lies 3.66 eV above the valence-band top, and the uncounted state at a charge of +4 misses being stable by 0.43 eV. The formation energy in mid-gap is then 4.39 eV, under the conditions of growth that favour the defect most.", "The remaining notes are on the crystal's structure and ground state.", "The crystal lies 8 meV per atom above another structure of this formula, a measured one (COD 9005017) in space group P3_221."], "on_the_method": {"known_error": "This sort of defect wasn't checked systematically, but donors' levels deeper than 0.1 eV were 0.4 eV from measured ones on average, and anion vacancies' 0.6 eV; formation energies were 0.5 eV off for Schottky and Frenkel pairs, nearly all in halides, and a like calculation of neutral oxygen vacancies was 0.8 eV off."}}, "run_times": {"this_property": ["Our DFT code, r²SCAN single point (12 atoms, 48 k-points): 7 s on 4 vCPUs (AMD EPYC).", "Our DFT code, HSE06 single point with band energies (12 atoms, 30 k-points, bands at 1 k-point): 33 s on 16 vCPUs (AMD EPYC).", "Our DFT code, r²SCAN single point with band energies (12 atoms, 108 k-points, bands at 4 k-points): 13 s on 4 vCPUs (AMD EPYC).", "Our DFT code, r²SCAN DFPT Γ-point phonons, permittivity and Born charges with their ground state (12 atoms, 48 k-points, further k-points of its own for the field's response): 19 s on 16 vCPUs (AMD EPYC).", "pydefect, finite-size charge corrections, 16 runs: 2 to 3 s each on 4 vCPUs, summing to 39 s.", "Its runs, timed or not, include those on the perfect crystal, and any on an element, but not those behind its hull of competing phases."]}}